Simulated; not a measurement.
{"formula": "K2AgAs3Se6", "space_group": "P2_1/c", "property": "point defect", "of": {"defect": "interstitial H"}, "method": {"name": "HSE06 supercell at one k-point, with the atoms held where r²SCAN+rVV10 left them after a search in PBEsol, and corrected for its size", "program": "VASP 6.6.1, with our DFT code for the band gap and the permittivities, and pydefect 0.10.1 for the correction", "known_error": "Hydrogen's levels were 0.09 eV from measured ones on average in eight semiconductors."}, "notes": ["Charges from +1 to −1 were calculated, in a supercell of 96 atoms whose images lie 14.7 Å apart. There, at one mean-value k-point, away from Γ, VASP relaxed twelve defect structures with PBEsol, and then, with r²SCAN+rVV10, the best at each charge that the defect held. A relaxation stops, often at its first step in the second functional, once it is predicted to gain under 4 meV more in the first or 8 meV in the second, and that gain is counted. One that runs out of steps may have up to 50 meV left. The size correction (after Kumagai and Oba) uses a static permittivity of 8.9 to 11.8 by axis.", "Only its likeliest places were calculated, so a lower one may have been missed. Only the nearest neighbours are listed, so longer bonds may be left out.", "The remaining notes are on the crystal's structure and ground state.", "r²SCAN+rVV10 puts Cu's and Ag's filled d levels too high, so such a compound's gap is typically 0.6 to 1.1 eV too narrow, and can close."], "structure": {"cell": {"a": 12.598, "b": 7.504, "c": 17.93, "beta": 127.96}, "sites": [["K", "4e", 0.0846, 0.1175, 0.2399], ["K", "4e", 0.2813, 0.6331, 0.6133], ["Ag", "4e", 0.0266, 0.0097, 0.4269], ["As", "4e", 0.2816, 0.0919, 0.6575], ["As", "4e", 0.3341, 0.558, 0.3699], ["As", "4e", 0.3863, 0.169, 0.5066], ["Se", "4e", 0.0889, 0.2234, 0.056], ["Se", "4e", 0.1527, 0.6924, 0.229], ["Se", "4e", 0.2158, 0.0943, 0.9196], ["Se", "4e", 0.2522, 0.5844, 0.959], ["Se", "4e", 0.3839, 0.2098, 0.8142], ["Se", "4e", 0.4582, 0.2426, 0.6644]], "relaxed_in": "r²SCAN+rVV10", "starting_structure": "a measured one from the Crystallography Open Database"}, "values": {"host_band_gap_eV": 2.14, "stable_charges": [1, -1], "transition_levels": [{"charges": "+1/-1", "above_valence_band_eV": 0.98, "below_conduction_band_eV": 1.16}]}, "ground_state": {"method": "r²SCAN+rVV10", "program": "our DFT code", "energy_above_hull_meV_per_atom": 0, "magnetic_order": "none"}, "notes_on_the_results": {"notes": ["VASP then ran HSE06 on three of the defect's structures and on the perfect cell, with the atoms held. Those are the states that were stable in r²SCAN or might become so, and the hybrid hasn't tested any other charge. The valence-band top is the perfect cell's highest level, moved by r²SCAN's step from its k-point to the true top, and the gap of 2.1 eV is HSE06's by our DFT code.", "As the Fermi level rises through the gap, the defect's charge goes from +1 to −1. (+1/−1) lies 0.98 eV above the valence-band top and 1.16 eV below the conduction-band bottom. It takes more than one electron at once (negative U), and there the charge 0 lies 0.59 eV higher.", "Counting from the valence-band top, the study from r²SCAN+rVV10's energies, in the same gap, has (+1/−1) at 0.90 eV.", "At a charge of +1, it has 1 Se at 1.51 Å. At a charge of −1, it has 1 As at 1.56 Å."]}, "run_times": {"this_property": ["Our DFT code, r²SCAN single point, 2 runs (48 atoms): 25 s (12 k-points) and 40 s (32 k-points) on 16 vCPUs (Intel Xeon).", "Our DFT code, r²SCAN single point with band energies, 4 runs (48 atoms): from 31 s (18 k-points, bands at 4 k-points) to 2.2 min (12 k-points, bands at 55 k-points) on 16 vCPUs, summing to 5.6 min.", "Our DFT code, HSE06 single point with band energies (48 atoms, 4 k-points, bands at 3 k-points): 1.8 h on 32 vCPUs (Intel Xeon).", "Our DFT code, r²SCAN DFPT Γ-point phonons, permittivity and Born charges with their ground state (48 atoms, 12 k-points, further k-points of its own for the field's response): 22 min on 16 vCPUs (Intel Xeon).", "pydefect, finite-size charge corrections, 23 runs: 2 to 4 s each on 4 vCPUs (AMD EPYC), summing to 64 s.", "Its runs, timed or not, include those on the perfect crystal, and the semilocal search for the defect's structures."]}}